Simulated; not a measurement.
{"formula": "Li4FeAlO6", "space_group": "C2", "property": "magnetic ground state among collinear orders", "method": {"name": "r²SCAN+U (U = 2.5 eV on Fe)", "program": "dft", "known_error": "On oxides and halides with a U in our tests, it told rightly whether a magnet has a net moment or is an antiferromagnet in 158 of 184, missed measured ordered moments by 0.3 μB on average, and gave an order to 10 of 11 that really have none. Its competing phases and elements may have used any of our builds. Put on one zero, their energies agreed within 0.13 meV per atom in nine of ten, but about one magnetic run in fifty ended in another state."}, "notes": ["The moments are spins alone, and a site's is that within a sphere whose radius is about 0.4 of its atom's shortest bond.", "In our tests on oxides, the gap in r²SCAN with a U missed measured ones by 0.5 eV on average, and was about as often too wide as too narrow."], "caution": "Some of these results are doubtful; see the notes after them.", "values": {"magnetic_order": "antiferromagnetic", "kind_of_order_is_decided_in_this_method": false, "net_moment_μB_per_formula_unit": 0.0, "site_moments_μB": {"Fe": [2.75, -2.75]}, "list_of_orders": [{"order": "the ground state's order (spins opposed in none of the Fe–Fe pairs at 4.88 Å, all at 4.98 Å and all at 5.71 Å)", "energy_meV_per_magnetic_atom": -0.5}, {"order": "parallel spins", "energy_meV_per_magnetic_atom": 0}, {"order": "spins opposed in 1/3 of the Fe–Fe pairs at 4.88 Å, none at 4.98 Å and half at 5.71 Å", "energy_meV_per_magnetic_atom": 0.9}, {"order": "spins opposed in 2/3 of the Fe–Fe pairs at 4.88 Å, none at 4.98 Å and all at 5.71 Å", "energy_meV_per_magnetic_atom": 2.1}]}, "structure": {"cell": {"a": 4.883, "b": 8.449, "c": 4.984, "beta": 109.3}, "sites": [["Li", "2a", 0, 0, 0], ["Li", "2a", 0, 0.3216, 0], ["Li", "2a", 0, 0.6757, 0], ["Li", "2b", 0, 0.1634, 0.5], ["Fe", "2b", 0, 0.831, 0.5], ["Al", "2b", 0, 0.4969, 0.5], ["O", "4c", 0.2146, 0.6653, 0.7254], ["O", "4c", 0.242, 0.8424, 0.2791], ["O", "4c", 0.2491, 0.4816, 0.2774]], "relaxed_in": "r²SCAN+U (U = 2.5 eV on Fe)", "starting_structure": "a calculated one from the Open Quantum Materials Database"}, "ground_state": {"method": "r²SCAN+U", "program": "dft", "energy_above_hull_meV_per_atom": 0}, "notes_on_the_results": {"notes": ["By their coarse meshes of k-points, the list's energies can be several meV off.", "The magnetic order is undecided, since the lowest states are too close to rank with confidence. One of them has a net moment of 3.0 μB per formula unit, and the values are for another. Spins are parallel out to 4.88 Å, and opposed in all of the Fe–Fe pairs at 4.98 Å and in all at 5.71 Å. The spins form alternating (001) layers, 4.7 Å apart.", "This is the lowest state found from 12 collinear starts. The list's distances and energies, per Fe, are from rougher runs with fewer k-points, on the structure relaxed from parallel spins. With the full k-points, and relaxed only where that promised a gain, this state lies 0.5 meV per Fe below parallel spins. Relaxing this order promised next to no gain, so its structure is the one to which the parallel start relaxed. The gap depends on the order: in r²SCAN+U and on the same k-points, another state, with a net moment of 3.0 μB per formula unit, has a gap that is 0.28 eV narrower. The list leaves out further states, from +2.9 up."]}}